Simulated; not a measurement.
{"formula": "V5WSi2", "space_group": "P-4m2", "property": "electric field gradients and quadrupole couplings", "method": {"name": "r²SCAN", "program": "dft", "known_error": "In our tests on 74 crystals, 83 quadrupole couplings of various elements lay typically 10% from the measured ones, and within 25% four times in five, though small ones can be far off."}, "notes": ["The gradients are for atoms at rest. Vzz is the tensor's principal value of largest size. A coupling is the size of eQVzz/h, for the isotope's tabulated quadrupole moment Q (Stone, IAEA, INDC(NDS)-0833, 2021). A site's number counts its element's sites in the structure's order.", "Spin–orbit coupling is left out, which can move the gradients at and beside W. In our tests it moved some heavy elements' by next to nothing, and Bi's in Bi₂Se₃ by over half.", "We haven't compared a gradient at W with measurement, so the known error doesn't cover it."], "caution": "Some of these results are doubtful; see the notes after them.", "structure": {"cell": {"a": 4.68, "c": 4.797}, "sites": [["V", "1a", 0, 0, 0], ["V", "4k", 0.2475, 0.5, 0.2528], ["W", "1d", 0, 0, 0.5], ["Si", "2g", 0, 0.5, 0.7572]], "relaxed_in": "r²SCAN", "starting_structure": "a guess, made by putting other elements into another crystal's structure, and relaxing or resizing it with learned potentials"}, "values": {"sites": {"V1": {"Vzz_1e21_V_per_m2": -0.96, "asymmetry": 0.0, "Vzz_axis": "along c (towards a neighbouring W)", "isotope": "51V", "quadrupole_coupling_size_MHz": 1.21, "highest_NQR_line_MHz": 0.259}, "V2": {"Vzz_1e21_V_per_m2": 2.61, "asymmetry": 0.63, "Vzz_axis": "at right angles to c (towards a neighbouring V)", "isotope": "51V", "quadrupole_coupling_size_MHz": 3.29, "highest_NQR_line_MHz": 0.675}, "W": {"Vzz_1e21_V_per_m2": 14.9, "asymmetry": 0.0}, "Si": {"Vzz_1e21_V_per_m2": 0.71, "asymmetry": 0.31}}}, "ground_state": {"method": "r²SCAN", "program": "dft", "energy_above_hull_meV_per_atom": 2, "magnetic_order": "none"}, "notes_on_the_results": {"notes": ["By Löwdin's projections, V1's d orbitals hold 4.05 electrons, and dxy + dx²−y² − (dxz + dyz)/2 − dz² is −0.04, with z along the axis of Vzz; V2's d orbitals hold 4.05 electrons, and dxy + dx²−y² − (dxz + dyz)/2 − dz² is −0.10, with z along the axis of Vzz. These counts move charge from anions to cations, so they compare only between sites with like neighbours, and to about 0.03 electron. A positive imbalance makes Vzz more positive, but uneven p orbitals, which aren't counted, often outweigh it.", "At W and Si, a coarser mesh of k-points may change the gradient by up to a quarter, or by 0.04 × 10²¹ V/m² where it is small."]}, "run_times": {"this_property": ["r²SCAN single point with electric field gradients (8 atoms, 3,718 k-points): 19 s on 16 vCPUs (AMD EPYC).", "r²SCAN single point with electric field gradients (8 atoms, 1,764 k-points): 35 s on 4 vCPUs (AMD EPYC).", "r²SCAN single point (8 atoms, 864 k-points): 26 s on 4 vCPUs (AMD EPYC).", "Together these used 9.1 vCPU-minutes."]}}